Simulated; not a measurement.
{"title": "On LaCl₃(10-10), one La atom takes 1 C₂H₅ in exchange for the surface's halide", "sort": "ligand exchange", "process": "A model of a step in thermal atomic layer etching. Materials and reagents are varied systematically, so this pair needn't be a known or workable etch.", "surface": "LaCl₃(10-10). The reacting atom is one of the top La atoms, chosen for its low coordination. It starts with 8 Cl as neighbours, of which no Cl is terminal.", "notation": "Each energy is that of its equation's right side less the left, so it's negative where energy is released. What isn't in square brackets is a gas.", "series": [{"series": "On chlorides, heavier halides and chlorinated surfaces, a metal atom takes 1 C₂H₅ in exchange for the surface's halide", "what_changes": "the surface", "here": "LaCl₃(10-10)"}, {"series": "On LaCl₃(10-10), one La atom takes 1 of an anionic ligand in exchange for the surface's halide", "what_changes": "the ligand", "here": "C₂H₅"}, {"series": "On LaCl₃(10-10), one La atom takes one C₂H₅ after another", "what_changes": "their number", "here": 1}], "method": {"slab": "The slab was cut from the crystal, at r²SCAN+rVV10's lattice, as a stoichiometric and nonpolar one whose ending the learned potential PET-MAD chose. Both its sides were relaxed in r²SCAN+rVV10 before its lowest atoms were held. For this record DFT relaxed all but the 24 held atoms of the slab's 96 (La₂₄Cl₇₂), in a periodic cell of 14.92 by 15.09 Å at 60° (1.96 nm²) that is 32.5 Å high.", "dft": "Plane-wave PAW DFT in our DFT code, with a cutoff of 570 eV (around which the plane waves fade out), the Γ point alone, Gaussian smearing of 0.02 eV and a dipole correction. Each gas is one molecule in a box, at the same cutoff. Structures were converged on r²SCAN+rVV10's own forces, to 0.03 eV/Å unless a doubt says otherwise, by our optimiser, in which a learned potential only chooses the next point. Each energy is then a single point with a search for lower electronic states, magnetic ones included. The values in HSE06-D3(BJ), rev-vdW-DF2, RPBE and ωB97M-V are such single points on r²SCAN+rVV10's structures, and not those methods' own minima or saddles. RPBE has no dispersion term, so can put a state that dispersion binds, as it does a large adsorbed molecule, far too high.", "search": "Each changed surface was searched with the potential PET-MAD-S 1.6, learned from r²SCAN without spin, with D3(BJ) added, in 144 to 480 relaxations from random starts, short hot dynamics, ligands placed anew and hops of anions. Only forms in which every ligand is whole and bonded to the reacting atom, and no other metal atom has moved by over 1.6 Å, were counted. Those counts include a deeper search, from new starts and with more moves of anions, for the surface without its La atom and 3 Cl. The vacancy was also searched without the limit on moves, which gained 0.1 eV at most. Molecules' shapes and spins were searched with the learned potential OrbMol-v2. DFT relaxed the lowest one or few of each, and its own lowest is given. A lower form may exist.", "crystal": "The bulk crystal is LaCl₃ in the space group P6_3/m, relaxed in r²SCAN+rVV10, with a 4×4×5 mesh of k-points."}, "known_errors": ["This sort missed our check against the temperatures at which chlorosilanes and TiCl₄ begin to etch fluoride powders, which tests only an order. Over 17 cases, the energy of an atom's whole removal from one flat face in r²SCAN+rVV10 put 28 of 38 like pairs (74%) in the measured order, where the mark was 75% and chance gives 50%. Those cases rest on seven slabs, and no other ligand or sort of surface was tested.", "A search with twice the effort and another seed led DFT to a form of one of the changed surfaces over 0.1 eV lower in 11 of 46 repeated cases (by up to 1.33 eV). Those repeats were made without any deeper search. On halides, slabs with 1.5 to 2.1 times the atoms changed 12 cases' energies by 0.076 eV on average (2.1% of their mean size), and by at most 0.22. VASP, on the same structures and where it found the same total moments, changed 26 cases' energies by 0.035 eV on average (1.3% of their mean size), and by at most 0.18. A finer k-mesh changed 24 cases' energies by 0.007 eV on average (0.2% of their mean size), and by at most 0.08.", "With two or more ligands on the atom, one search alone can miss a far lower form. ", "Molecules and crystals passed our check of the changes between like cases, against measured or tabulated enthalpies, which include the vibrations that these energies lack. r²SCAN+rVV10's mean errors, with their shares of the enthalpies' mean size, were 0.17 eV (5%) for 19 sublimations of halides, 0.10 eV (9%) for 13 gaseous dimers and adducts, 0.31 eV (33%) for 9 gas reactions that each exchange two to four F for Cl (half of it from InF₃ alone) and 0.33 eV (35%) for 4 reactions that form gaseous acetylacetonates. In the first two groups its values mostly lie above the enthalpies. On r²SCAN+rVV10's structures the four shares were 4, 8, 50 and 52% in HSE06-D3(BJ); 11, 10, 39 and 46% in rev-vdW-DF2; 43, 42, 41 and 53% in RPBE; 4, 5, 35 and 24% in ωB97M-V.", "Energies are electronic ones, extrapolated to no smearing, with no zero-point, thermal or entropy terms and no spin–orbit coupling. They hold for this slab and coverage, and the slab's size wasn't varied for this case.", "These are differences between minima. No barrier was calculated, nor any decomposition of the ligands, and each gas is the one written molecule, though some would condense or form larger ones."], "values": [{"quantity": "energy to take up the last ligand from its acid", "definition": "[the starting surface] + C₂H₆ → [the surface with 1 C₂H₅ on its La atom and 1 Cl fewer] + HCl", "eV": {"r²SCAN+rVV10": 2.85, "HSE06-D3(BJ)": 2.86, "rev-vdW-DF2": 2.76, "RPBE": 3.0, "ωB97M-V": 2.85}, "agreement": "The 4 methods with dispersion agree on the sign, and span 0.10 eV, or 4% of r²SCAN+rVV10's value. RPBE, without dispersion, has the same sign as r²SCAN+rVV10."}, {"quantity": "energy for the atom to leave with its ligands", "definition": "[the surface with 1 C₂H₅ on its La atom and 1 Cl fewer] → [the surface without its La atom and 3 Cl] + LaCl₂(C₂H₅)", "eV": {"r²SCAN+rVV10": 4.69, "HSE06-D3(BJ)": 4.81, "rev-vdW-DF2": 4.27, "RPBE": 1.79, "ωB97M-V": 5.19}, "agreement": "The 4 methods with dispersion agree on the sign, and span 0.92 eV, or 20% of r²SCAN+rVV10's value. RPBE, without dispersion, has the same sign as r²SCAN+rVV10."}, {"quantity": "energy for the atom to leave as its plain halide", "definition": "[the starting surface] → [the surface without its La atom and 3 Cl] + LaCl₃", "eV": {"r²SCAN+rVV10": 4.93, "HSE06-D3(BJ)": 5.1, "rev-vdW-DF2": 4.51, "RPBE": 2.21, "ωB97M-V": 5.44}, "agreement": "The 4 methods with dispersion agree on the sign, and span 0.93 eV, or 19% of r²SCAN+rVV10's value. RPBE, without dispersion, has the same sign as r²SCAN+rVV10."}, {"quantity": "energy of the whole removal from this site", "definition": "[the starting surface] + C₂H₆ → [the surface without its La atom and 3 Cl] + LaCl₂(C₂H₅) + HCl", "eV": {"r²SCAN+rVV10": 7.54, "HSE06-D3(BJ)": 7.67, "rev-vdW-DF2": 7.03, "RPBE": 4.79, "ωB97M-V": 8.05}, "agreement": "The 4 methods with dispersion agree on the sign, and span 1.02 eV, or 14% of r²SCAN+rVV10's value. RPBE, without dispersion, has the same sign as r²SCAN+rVV10."}, {"quantity": "energy of the whole removal from the bulk crystal", "definition": "[one La atom's share of the bulk crystal] + C₂H₆ → LaCl₂(C₂H₅) + HCl", "eV": {"r²SCAN+rVV10": 6.1, "HSE06-D3(BJ)": 6.22, "rev-vdW-DF2": 5.71, "RPBE": 4.08, "ωB97M-V": 6.4}, "agreement": "The 4 methods with dispersion agree on the sign, and span 0.69 eV, or 11% of r²SCAN+rVV10's value. RPBE, without dispersion, has the same sign as r²SCAN+rVV10."}], "states": {"about": "All of these are r²SCAN+rVV10's, unless a key names another method. An atom's number is its place in the cell, and a bonded neighbour is any atom within about 1.3 times the sum of the covalent radii. A slab's gap and edges are those of the whole thin slab at its k-points, surface states and underside included, so they aren't the material's own. Where a molecule has no bound empty level, its LUMO is a state of its box. The dipole is the whole cell's, and is positive where its positive end is on top. Numbers differ from state to state. Positions are those of the reacting atom, its ligands and their bonded neighbours, or of the atoms around a vacancy, with the vacuum along +z.", "each": [{"state": "the starting surface", "formula": "La₂₄Cl₇₂", "bonded_neighbours_Å": {"La22": "8 Cl at 2.87 to 3.00"}, "bonds_that_tie_it_to_the_surface_Å": {"La22": [2.87, 2.87, 2.89, 2.93, 2.95, 2.95, 3.0, 3.0]}, "bader_charges_e": {"La22": 2.14}, "gap_eV": {"r²SCAN+rVV10": 4.34, "HSE06-D3(BJ)": 5.71}, "band_edges_from_the_vacuum_eV": {"r²SCAN+rVV10": {"highest_filled": -8.01, "lowest_empty": -3.68}, "HSE06-D3(BJ)": {"highest_filled": -8.57, "lowest_empty": -2.87}}, "dipole_e_Å": -0.01, "positions_Å": "La22 11.19 1.09 16.20; Cl56 10.42 -1.09 14.37; Cl57 13.23 -1.09 16.48; Cl65 12.98 1.09 13.88; Cl75 10.42 3.28 14.37; Cl76 13.23 3.28 16.48; Cl77 8.31 1.09 15.90; Cl85 10.32 -1.09 17.85; Cl89 10.31 3.28 17.85"}, {"state": "the surface with 1 C₂H₅ on its La atom and 1 Cl fewer", "formula": "La₂₄C₂H₅Cl₇₁", "other_starts_relaxed_by_dft_lie_higher_by_eV": [0.0, 0.03, 0.03], "bonded_neighbours_Å": {"La22": "H98 2.47, C96 2.69, Cl77 2.90, Cl56 2.90, Cl88 2.92, Cl65 2.93, Cl57 2.97, Cl75 3.00, Cl76 3.06"}, "bonds_that_tie_it_to_the_surface_Å": {"La22": [2.9, 2.9, 2.92, 2.93, 2.97, 3.0, 3.06]}, "ligands'_bonds_to_metal_atoms_Å": ["C₂H₅: C96–La14 2.81, C96–La22 2.69, C97–La14 2.81, H98–La22 2.47"], "rise_from_its_starting_place_Å": -0.05, "bader_charges_e": {"La22": 2.1, "C96": -0.42, "sum over the ligands": -0.54}, "gap_eV": {"r²SCAN+rVV10": 3.01, "HSE06-D3(BJ)": 4.3}, "band_edges_from_the_vacuum_eV": {"r²SCAN+rVV10": {"highest_filled": -6.37, "lowest_empty": -3.36}, "HSE06-D3(BJ)": {"highest_filled": -6.85, "lowest_empty": -2.54}}, "dipole_e_Å": 0.34, "positions_Å": "La14 11.18 -3.15 16.24; La22 11.18 0.99 16.15; Cl56 10.42 -1.10 14.30; Cl57 13.27 -1.09 16.52; Cl65 13.00 1.06 13.87; Cl75 10.41 3.26 14.35; Cl76 13.23 3.25 16.45; Cl77 8.30 1.06 15.89; Cl88 10.32 3.22 17.83; C96 10.47 -0.97 17.85; C97 10.59 -2.16 18.79; H98 11.10 -0.18 18.33; H99 9.44 -0.60 17.89; H100 11.60 -2.62 18.78; H101 10.44 -1.92 19.85; H102 9.86 -2.95 18.58"}, {"state": "C₂H₆", "formula": "C₂H₆", "bonded_neighbours_Å": {"H1": "C2 1.09"}, "bader_charges_e": {"H1": -0.02, "C2": 0.06}}, {"state": "HCl", "formula": "HCl", "bonded_neighbours_Å": {"H1": "Cl2 1.28"}, "bader_charges_e": {"H1": 0.29, "Cl2": -0.29}}, {"state": "the surface without its La atom and 3 Cl", "formula": "La₂₃Cl₆₉", "other_starts_relaxed_by_dft_lie_higher_by_eV": [0.01, 0.19, 0.56], "bonded_neighbours_Å": {"Cl55": "La13 2.77, La14 2.88", "Cl73": "La21 2.77, La20 2.88", "Cl63": "La17 2.80, La16 2.80", "Cl85": "La20 2.76, La16 2.98", "Cl81": "La14 2.76, La17 2.98", "La14": "Cl81 2.76, Cl54 2.85, Cl55 2.88, Cl59 2.89, Cl82 2.90, Cl56 2.90, Cl76 2.94", "La20": "Cl85 2.76, Cl61 2.85, Cl73 2.88, Cl84 2.89, Cl68 2.89, Cl70 2.90, Cl69 2.93", "La16": "9 Cl at 2.80 to 3.09"}, "gap_eV": {"r²SCAN+rVV10": 4.16, "HSE06-D3(BJ)": 5.48}, "dipole_e_Å": 0.16, "positions_Å": "La14 18.58 9.74 15.98; La16 22.20 16.32 14.21; La20 18.58 18.67 15.98; Cl55 17.50 12.23 15.02; Cl63 20.38 14.20 14.05; Cl73 17.50 16.18 15.02; Cl81 20.50 11.62 16.61; Cl85 20.50 16.79 16.61"}, {"state": "LaCl₂(C₂H₅)", "formula": "LaC₂H₅Cl₂", "other_starts_relaxed_by_dft_lie_higher_by_eV": [0.0], "bonded_neighbours_Å": {"La1": "C4 2.41, C5 2.88, H10 2.45, Cl3 2.61, Cl2 2.61"}, "bader_charges_e": {"La1": 1.95, "Cl2": -0.72, "Cl3": -0.72, "C4": -0.38}, "homo_lumo_gap_eV": {"r²SCAN+rVV10": 3.42, "HSE06-D3(BJ)": 3.92}, "positions_Å": "La1 8.49 9.50 8.28; Cl2 10.48 10.77 9.38; Cl3 7.90 9.72 5.75; C4 8.48 7.18 8.95; C5 7.16 7.35 9.66; H6 9.30 6.94 9.64; H7 8.44 6.45 8.15; H8 7.16 7.08 10.71; H9 6.33 6.84 9.17; H10 6.80 8.43 9.70"}, {"state": "LaCl₃", "formula": "LaCl₃", "bonded_neighbours_Å": {"La1": "Cl3 2.58, Cl4 2.58, Cl2 2.58"}, "bader_charges_e": {"La1": 2.07, "Cl4": -0.69}}]}, "run_times": ["r²SCAN+rVV10 relaxation in our DFT code, with the learned potential PET-MAD choosing the steps, 13 runs (92 to 102 atoms): 38 to 289 s each on 16 vCPUs (AMD EPYC, Intel Xeon).", "r²SCAN+rVV10 single point in our DFT code, with a search for lower electronic states, 13 runs (92 to 102 atoms): 76 to 588 s each on 16 vCPUs (AMD EPYC, Intel Xeon).", "search for low forms with the learned potential PET-MAD and D3(BJ), 5 runs (92 to 102 atoms): 737 to 2,035 s each on 16 vCPUs (AMD EPYC, Intel Xeon).", "search for low forms with the learned potential PET-MAD and D3(BJ) (96 atoms): 1,406 s on 32 vCPUs (AMD EPYC).", "rev-vdW-DF2 single point in our DFT code, with a search for lower electronic states, 4 runs (92 to 102 atoms): 58 to 112 s each on 16 vCPUs (AMD EPYC).", "RPBE single point in our DFT code, with a search for lower electronic states, 4 runs (92 to 102 atoms): 40 to 96 s each on 16 vCPUs (AMD EPYC).", "HSE06-D3(BJ) single point in our DFT code, with a search for lower electronic states, 3 runs (92 to 96 atoms): 18 to 22 s each on one H200.", "ωB97M-V single point in our DFT code, with a search for lower electronic states, 2 runs (96 to 102 atoms): 46 to 59 s each on one H100.", "HSE06-D3(BJ) single point in our DFT code, with a search for lower electronic states (102 atoms): 20 s on one H100.", "search for a molecule's low forms with the learned potential OrbMol-v2, 4 runs (2 to 10 atoms): 9 to 25 s each on 8 vCPUs (AMD EPYC, Intel Xeon).", "r²SCAN+rVV10 relaxation of a molecule in our DFT code, with the learned potential OrbMol-v2 choosing the steps, 5 runs (2 to 10 atoms): 13 to 124 s each on 16 vCPUs (AMD EPYC, Intel Xeon).", "r²SCAN+rVV10 single point of a molecule in our DFT code, with a search for lower electronic states, 5 runs (2 to 10 atoms): 37 to 151 s each on 8 vCPUs (AMD EPYC, Intel Xeon).", "rev-vdW-DF2 single point of a molecule in our DFT code, with a search for lower electronic states, 4 runs (2 to 10 atoms): 21 to 66 s each on 8 vCPUs (AMD EPYC, Intel Xeon).", "RPBE single point of a molecule in our DFT code, with a search for lower electronic states, 4 runs (2 to 10 atoms): 9 to 31 s each on 8 vCPUs (AMD EPYC, Intel Xeon).", "HSE06-D3(BJ) single point of a molecule in our DFT code, with a search for lower electronic states, 3 runs (2 to 8 atoms): 17 to 31 s each on 8 vCPUs (AMD EPYC).", "ωB97M-V single point of a molecule in our DFT code, with a search for lower electronic states, 3 runs (2 to 8 atoms): 60 to 78 s each on 8 vCPUs (AMD EPYC).", "ωB97M-V single point in our DFT code, with a search for lower electronic states, 2 runs (92 atoms): 45 to 48 s each on one H200.", "HSE06-D3(BJ) single point of a molecule in our DFT code, with a search for lower electronic states (10 atoms): 12 s on one H100.", "ωB97M-V single point of a molecule in our DFT code, with a search for lower electronic states (10 atoms): 16 s on one H100.", "r²SCAN+rVV10 single point of the bulk crystal in our DFT code, with a search for lower electronic states (8 atoms): 7 s on 16 vCPUs (AMD EPYC).", "rev-vdW-DF2 single point of the bulk crystal in our DFT code, with a search for lower electronic states (8 atoms): 5 s on 16 vCPUs (AMD EPYC).", "RPBE single point of the bulk crystal in our DFT code, with a search for lower electronic states (8 atoms): 5 s on 16 vCPUs (AMD EPYC).", "HSE06-D3(BJ) single point of the bulk crystal in our DFT code, with a search for lower electronic states (8 atoms): 97 s on 16 vCPUs (AMD EPYC).", "ωB97M-V single point of the bulk crystal in our DFT code, with a search for lower electronic states (8 atoms): 18 s on one H200."]}